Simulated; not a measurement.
{"formula": "CoCr3Te8", "space_group": "C2/m", "property": "one free layer's structure and bands, and the energy to peel it off the crystal", "method": {"name": "r²SCAN+rVV10", "program": "dft", "known_error": "Layers with moments or a Hubbard U are all but untested against measurement, and in our tests of r²SCAN+rVV10 on others its exfoliation energies lay within the wide scatter of measurements for three crystals and 35% under the one measurement for a fourth, and of gapless layers only graphene has been compared, whose work function it put 0.3 eV too low."}, "notes": ["Energies are for each Å² that the layer has in the crystal.", "The layer's values leave out spin–orbit coupling.", "The free layer keeps the order of spins that it has within the crystal, though the crystal as a whole is antiferromagnetic, and no other was tried.", "r²SCAN can give a metal moments that the real one lacks, so the layer's may be false, and so may the bands that it has with them.", "The shortest contact between the crystal's layers is Te–Te.", "The layer was relaxed with about 14 Å of vacuum between its images, keeping its symmetry, and wasn't tested for distortions or unstable vibrations. Its cell is converged to about 0.3% by its stress, with any steps made between relaxations in fixed cells.", "The space group and the ground state are the bulk crystal's, as are the sizes of the errors in the later notes, though their warnings about the method hold for the layer too.", "The remaining notes are on the crystal's structure and ground state.", "r²SCAN+rVV10 can give a metal moments that are too large, or that the real one lacks, and can choose the wrong order."], "caution": "Some of these results are doubtful; see the notes after them.", "values": {"exfoliation_energy_meV_per_Å2": 27.2, "exfoliation_energy_meV_per_atom": 116, "exfoliation_energy_without_relaxing_the_layer_meV_per_Å2": 37.0, "exfoliation_energy_from_a_better_stacking_meV_per_Å2": 27.8, "layer_band_gap_eV": 0.0, "layer_states_at_fermi_level_per_eV_per_atom": 0.49, "layer_work_function_eV": 5.41, "layer_magnetic_order": "ferromagnetic", "layer_net_moment_μB_per_formula_unit": 7.58, "layer_thickness_between_outermost_nuclei_Å": 3.39, "layer_strain_when_freed_percent": -5.3, "layer_spacing_in_the_crystal_Å": 5.92, "shortest_contact_between_layers_Å": 3.64}, "structure": {"free_layer": {"layer_group_in_its_standard_setting": "p-3m1", "cell": {"a": 7.27, "b": 7.27, "gamma": 120.0}, "columns": ["element", "x", "y", "height_Å", "moment_within_its_sphere_μB"], "atoms": [["Co", 0.0, 0.0, 0.0, 0.19], ["Cr", 0.0, 0.5, 0.0, 2.89], ["Cr", 0.5, 0.0, 0.0, 2.89], ["Cr", 0.5, 0.5, 0.0, 2.89], ["Te", 0.3333, 0.6667, -1.696, -0.16], ["Te", 0.3199, 0.16, -1.624, -0.13], ["Te", 0.84, 0.16, -1.624, -0.13], ["Te", 0.84, 0.6801, -1.624, -0.13], ["Te", 0.16, 0.3199, 1.624, -0.13], ["Te", 0.16, 0.84, 1.624, -0.13], ["Te", 0.6801, 0.84, 1.624, -0.13], ["Te", 0.6667, 0.3333, 1.696, -0.16]], "relaxed_in": "r²SCAN+rVV10"}, "bulk_crystal": {"cell": {"a": 13.297, "b": 7.678, "c": 8.915, "beta": 138.38}, "sites": [["Co", "2a", 0, 0, 0], ["Cr", "2b", 0, 0.5, 0], ["Cr", "4e", 0.25, 0.25, 0], ["Te", "4i", 0.0354, 0, 0.7513], ["Te", "4i", 0.4633, 0, 0.2583], ["Te", "8j", 0.2024, 0.2401, 0.2449]], "relaxed_in": "r²SCAN+rVV10", "starting_structure": "a calculated one, made by putting other elements into a structure from the Materials Project or the Crystallography Open Database and relaxing it with the learned potential PET-OMat"}}, "ground_state": {"method": "r²SCAN+rVV10", "program": "dft", "energy_above_hull_meV_per_atom": 47, "magnetic_order": "antiferromagnetic"}, "notes_on_the_results": {"notes": ["By an estimate from runs of rigid layers, the crystal would gain 0.5 meV/Å² by sliding its layers to another stacking.", "The layer's energy falls unusually far as it relaxes. That may mean that its electrons have settled in another state than the crystal's, and then its values are false."]}, "run_times": {"this_property": ["r²SCAN+rVV10 single point, 7 runs (spin-polarised): from 13 s (12 atoms, 64 k-points, cell with vacuum) to 6.0 min (24 atoms, 384 k-points) on 16 vCPUs, summing to 21 min.", "r²SCAN+rVV10 single point, 4 runs (spin-polarised): from 3 s (12 atoms, 64 k-points, cell with vacuum) to 15 s (24 atoms, 384 k-points) on one H100 GPU, summing to 48 s.", "r²SCAN+rVV10 relaxation in a fixed cell, 6 runs (12 atoms, 64 k-points, spin-polarised, cell with vacuum): from 40 s to 81 s (both of those: 4 steps) on 4 vCPUs, summing to 5.3 min.", "r²SCAN+rVV10 single point with band energies, 2 runs (12 atoms, 64 k-points, spin-polarised, cell with vacuum): 28 s (bands at 54 k-points) and 60 s (bands at 55 k-points) on 16 vCPUs.", "Together these used 6.4 vCPU-hours and 48 s of an H100."]}}